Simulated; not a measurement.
{"formula": "TiFe6Al", "space_group": "P4/mmm", "property": "magnetic moments under pressure", "method": {"name": "r²SCAN, from cells of slightly less and more volume with the shape and atoms relaxed, at 0 K", "program": "dft", "known_error": "In our tests of r²SCAN on three strongly magnetic metals, the net moment's fall with pressure was within 12% of the measured one in two of them, but three times too small in YFe₂, and in 29 crystals whose d ln m/d ln V was 1 or more, another meta-GGA found no magnetic order in half, and typically differed by a factor of two in the rest."}, "notes": ["The remaining notes are on the crystal's structure and ground state.", "r²SCAN puts the magnetic metals Cr, Fe and Co too low in energy beside many of their compounds, so one that has been made can seem unstable, most of all where that element is among its competing phases.", "r²SCAN can give a metal moments that are too large, or that the real one lacks, and can choose the wrong order."], "caution": "Some of these results are doubtful; see the notes after them.", "values": {"log_moment_slope_with_log_volume": 0.75, "hydrostatic_bulk_modulus_GPa": 162}, "structure": {"cell": {"a": 3.543, "c": 7.876}, "sites": [["Ti", "1a", 0, 0, 0], ["Fe", "1c", 0.5, 0.5, 0], ["Fe", "1d", 0.5, 0.5, 0.5], ["Fe", "4i", 0, 0.5, 0.2586], ["Al", "1b", 0, 0, 0.5]], "relaxed_in": "r²SCAN", "starting_structure": "a guess, made by putting other elements into another crystal's structure, and relaxing or resizing it with learned potentials"}, "ground_state": {"method": "r²SCAN", "program": "dft", "energy_above_hull_meV_per_atom": 69, "magnetic_order": "ferrimagnetic"}, "notes_on_the_results": {"notes": ["With 2% less and more volume (steps of 0.02 in ln V), and the shape and atoms relaxed, in the same magnetic order, the pressure changes by +3.42 and −3.08 GPa, which is a bulk modulus of 162 GPa. Each 1% of volume changes a by 0.32% and c by 0.35%.", "The integral of the spin density's size, which is 2.19 μB per atom, changes by −1.47% when squeezed and by +1.52% when stretched, so d ln m/d ln V is 0.75. The net moment changes by −0.088 and +0.092 μB per formula unit.", "In this method a strain lowers the structure's energy, so it is mechanically unstable, and these results are for it with its symmetry kept."]}, "run_times": {"this_property": ["r²SCAN relaxation in a fixed cell, 7 runs (8 atoms, 968 k-points, spin-polarised): from 10 s (1 step) to 24 s (3 steps) on 16 vCPUs (Intel Xeon), summing to 2.1 min."]}}